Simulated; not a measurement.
{"material": "amorphous BLaO₃ on GaSb", "family": "amorphous insulators on silicon, germanium and other cubic channels", "design": {"channel": "GaSb", "host": "La", "guest": "B", "share": 0.5, "nitrogen": 0}, "what": "one periodic stack of amorphous BLaO₃ and GaSb(001), with two interfaces", "formula": "Ga48La32B32O108Sb40", "method": "A stack is periodic, with two abrupt interfaces on GaSb(001), and has no native oxide, interlayer, hydrogen or fixed charge. Both of the channel's faces end in Ga. The insulator has just enough extra anions to take the electrons of the faces' cut bonds. The insulator was melted and quenched between the faces by the learned potential PET-MAD, with every mass set to 25 u, under restraints that keep the channel whole, its back bonds free of anions, the anions apart and the film unpolarised. Then r²SCAN relaxed it for up to about eight steps at one k-point, with the channel's inner planes held, and lined up the two sides by the potentials at their atoms. The insulator's edges are medians over 6 cells of the glass alone, which PET-MAD quenched and r²SCAN relaxed. They are from PBE0 with 1/ε∞ of exact exchange, in one snapshot of PET-MAD's zero-point and 300 K vibrations. The channel's edges are HSE06's at r²SCAN's lattice, with the valence edge raised as spin–orbit coupling raises r²SCAN's. The code is our DFT code, but for the channel's lattice and spin–orbit shift and the glass's ε∞, which are VASP's.", "check_against_measurements": {"summary": "This method failed its check, against internal photoemission from one group on 12 channels and photoemission from seven groups on silicon. Between channels, a change in the insulator's conduction edge over the channel's valence edge was 0.68 eV off (root mean square), where 0.5 was allowed and predicting no change gives 0.70. A change of insulator was 0.69 eV off for electrons, against 0.64, and 0.87 for holes, against 0.92. Without silica, both were about twice as far off as predicting no change. Against internal photoemission, the conduction edges of insulators other than silica lay 0.5 eV too low on silicon, on average, and 0.5 eV too high on germanium. Barriers for holes were 0.7 eV too high on average, and Al₂O₃'s and HfO₂'s on silicon 0.9 to 2.3 eV too high. Nine of the alloy channels weren't compared, SiGe among them. The channel's gap, which the barrier for electrons subtracts, is unchecked, as are the density, the permittivity and the bonds.", "properties": {}}, "caveats": ["The potential feels no long-range field, and it sets where the ions near the interface end up, and so the interface's dipole. Melting eight pairs again in r²SCAN moved their mean barriers by up to 0.7 eV, and the standard errors leave that out.", "A stack has a gap if r²SCAN gives it over 0.3 eV at its one k-point. The others are averaged in, and the mean is unsound if they are the majority.", "By our own rule, a cell is partly crystallised if its cations' strongest Bragg peak is over half a perfect crystal's. Glassy ones have 0.15 to 0.4 of it, and some lie between.", "The hybrid's gaps of these glasses can miss those of real films by about 2 eV either way. Silica's is 9.9 eV against a measured 8.9 (Afanas'ev and Stesmans, 2000)."], "this_stack": {"electron_barrier_ev": 2.986, "hole_barrier_ev": 3.27, "r2scan_gap_at_one_k_point_ev": 1.047}, "mean_of_all_stacks": {"electron_barrier_ev": 3.051, "hole_barrier_ev": 3.205, "percent_with_a_gap": 90.0}, "partly_crystallised": false, "strongest_bragg_peak_of_the_cations": 0.143, "mean_atom_of_the_channel_faces": {"bonds_to_insulator_anions": 2.125, "bonds_to_insulator_cations": 0.0, "bonds_along_the_face": 0.0, "share_with_under_four_bonds": 0.062}, "largest_force_left_ev_angstrom": 0.167, "quench_ps": 13.8, "structure_from_learned_potential": {"lattice_angstrom": [[12.272, 0.0, 0.0], [0.0, 12.272, 0.0], [0.0, 0.0, 33.22]], "sites_fractional": [["Ga", 0.0042, 0.9744, 0.4682], ["Ga", 0.2613, 0.2834, 0.4695], ["Ga", 0.0895, 0.5105, 0.4776], ["Ga", 0.2512, 0.7198, 0.4569], ["Ga", 0.4721, 0.9489, 0.4578], ["Ga", 0.7338, 0.2312, 0.4543], ["Ga", 0.4787, 0.4716, 0.4579], ["Ga", 0.7542, 0.7127, 0.4672], ["Sb", 0.1253, 0.3746, 0.4163], ["Sb", 0.3652, 0.1191, 0.4223], ["Sb", 0.1204, 0.8581, 0.4165], ["Sb", 0.387, 0.6184, 0.4103], ["Sb", 0.6226, 0.3708, 0.4129], ["Sb", 0.8841, 0.1133, 0.4191], ["Sb", 0.6373, 0.8599, 0.4188], ["Sb", 0.8918, 0.6079, 0.4203], ["Ga", 0.9954, 0.2475, 0.3703], ["Ga", 0.2462, 0.9956, 0.3718], ["Ga", 0.9887, 0.7409, 0.3699], ["Ga", 0.2496, 0.4979, 0.3688], ["Ga", 0.4924, 0.2392, 0.3704], ["Ga", 0.7485, 0.9977, 0.3709], ["Ga", 0.5066, 0.7539, 0.3683], ["Ga", 0.7561, 0.507, 0.3709], ["Sb", 0.125, 0.125, 0.3232], ["Sb", 0.375, 0.375, 0.3232], ["Sb", 0.125, 0.625, 0.3232], ["Sb", 0.375, 0.875, 0.3232], ["Sb", 0.625, 0.125, 0.3232], ["Sb", 0.875, 0.375, 0.3232], ["Sb", 0.625, 0.625, 0.3232], ["Sb", 0.875, 0.875, 0.3232], ["Ga", 0.0, 0.0, 0.2771], ["Ga", 0.25, 0.25, 0.2771], ["Ga", 0.0, 0.5, 0.2771], ["Ga", 0.25, 0.75, 0.2771], ["Ga", 0.5, 0.0, 0.2771], ["Ga", 0.75, 0.25, 0.2771], ["Ga", 0.5, 0.5, 0.2771], ["Ga", 0.75, 0.75, 0.2771], ["Sb", 0.125, 0.375, 0.2309], ["Sb", 0.375, 0.125, 0.2309], ["Sb", 0.125, 0.875, 0.2309], ["Sb", 0.375, 0.625, 0.2309], ["Sb", 0.625, 0.375, 0.2309], ["Sb", 0.875, 0.125, 0.2309], ["Sb", 0.625, 0.875, 0.2309], ["Sb", 0.875, 0.625, 0.2309], ["Ga", 0.0, 0.25, 0.1847], ["Ga", 0.25, 0.0, 0.1847], ["Ga", 0.0, 0.75, 0.1847], ["Ga", 0.25, 0.5, 0.1847], ["Ga", 0.5, 0.25, 0.1847], ["Ga", 0.75, 0.0, 0.1847], ["Ga", 0.5, 0.75, 0.1847], ["Ga", 0.75, 0.5, 0.1847], ["Sb", 0.125, 0.125, 0.1385], ["Sb", 0.375, 0.375, 0.1385], ["Sb", 0.125, 0.625, 0.1385], ["Sb", 0.375, 0.875, 0.1385], ["Sb", 0.625, 0.125, 0.1385], ["Sb", 0.875, 0.375, 0.1385], ["Sb", 0.625, 0.625, 0.1385], ["Sb", 0.875, 0.875, 0.1385], ["Ga", 0.0013, 0.9993, 0.0931], ["Ga", 0.2564, 0.2442, 0.0938], ["Ga", 0.998, 0.5049, 0.0911], ["Ga", 0.2542, 0.7459, 0.0909], ["Ga", 0.5048, 0.997, 0.0915], ["Ga", 0.7486, 0.2507, 0.0905], ["Ga", 0.5105, 0.4927, 0.0927], ["Ga", 0.7558, 0.7427, 0.0898], ["Sb", 0.1373, 0.3779, 0.0507], ["Sb", 0.3818, 0.1257, 0.0457], ["Sb", 0.1211, 0.872, 0.0469], ["Sb", 0.3907, 0.6196, 0.0465], ["Sb", 0.6415, 0.3877, 0.0425], ["Sb", 0.8853, 0.1286, 0.0457], ["Sb", 0.6418, 0.881, 0.0436], ["Sb", 0.8776, 0.6201, 0.0387], ["Ga", 0.011, 0.2661, 0.0027], ["Ga", 0.2173, 0.0288, 0.0079], ["Ga", 0.9843, 0.7743, 0.9947], ["Ga", 0.2878, 0.4644, 0.0043], ["Ga", 0.4891, 0.2783, 0.0039], ["Ga", 0.8028, 0.9754, 0.999], ["Ga", 0.5074, 0.7613, 0.0018], ["Ga", 0.8029, 0.4671, 0.9809], ["O", 0.2055, 0.4161, 0.8822], ["O", 0.9515, 0.6173, 0.5775], ["O", 0.9222, 0.3735, 0.9777], ["B", 0.6641, 0.8627, 0.6512], ["O", 0.2954, 0.6586, 0.5911], ["O", 0.7144, 0.1961, 0.8766], ["La", 0.5767, 0.3969, 0.5897], ["O", 0.1322, 0.1392, 0.9856], ["La", 0.9664, 0.0547, 0.5658], ["O", 0.4488, 0.2577, 0.6359], ["O", 0.3633, 0.0873, 0.6482], ["O", 0.787, 0.7698, 0.5179], ["O", 0.5253, 0.7141, 0.9477], ["La", 0.3039, 0.0334, 0.8939], ["B", 0.6023, 0.6895, 0.9191], ["B", 0.822, 0.0306, 0.9196], ["O", 0.7233, 0.3476, 0.9495], ["O", 0.1968, 0.0124, 0.71], ["B", 0.3251, 0.7551, 0.5713], ["O", 0.5084, 0.6901, 0.7602], ["O", 0.8528, 0.8013, 0.837], ["B", 0.3723, 0.9233, 0.9651], ["B", 0.4564, 0.1456, 0.6365], ["O", 0.2218, 0.5319, 0.9607], ["B", 0.2534, 0.0537, 0.8135], ["La", 0.374, 0.3269, 0.9059], ["O", 0.7414, 0.3192, 0.557], ["O", 0.4827, 0.9272, 0.8609], ["B", 0.6088, 0.5713, 0.5156], ["O", 0.1838, 0.978, 0.8304], ["O", 0.7503, 0.4673, 0.6222], ["B", 0.8347, 0.8665, 0.5296], ["O", 0.6557, 0.7547, 0.8942], ["O", 0.4447, 0.157, 0.8802], ["O", 0.96, 0.4928, 0.659], ["B", 0.7367, 0.1515, 0.8399], ["O", 0.4962, 0.9057, 0.5151], ["O", 0.7707, 0.1284, 0.5625], ["O", 0.3809, 0.5005, 0.744], ["O", 0.8913, 0.5425, 0.7228], ["La", 0.6142, 0.0147, 0.5703], ["O", 0.4487, 0.3729, 0.8343], ["O", 0.0627, 0.3049, 0.6499], ["B", 0.8943, 0.1907, 0.7912], ["O", 0.5971, 0.3319, 0.7906], ["O", 0.2977, 0.283, 0.7669], ["La", 0.2014, 0.9298, 0.6452], ["O", 0.6091, 0.4015, 0.6628], ["O", 0.9745, 0.5561, 0.5088], ["O", 0.7001, 0.8836, 0.6857], ["O", 0.8871, 0.8725, 0.9752], ["O", 0.1379, 0.6225, 0.6996], ["La", 0.5911, 0.0522, 0.9059], ["O", 0.0183, 0.444, 0.5654], ["O", 0.5654, 0.3919, 0.9113], ["La", 0.1926, 0.7822, 0.8325], ["La", 0.0503, 0.4959, 0.9323], ["O", 0.1381, 0.371, 0.7434], ["O", 0.6114, 0.5342, 0.7342], ["O", 0.0581, 0.7136, 0.9491], ["La", 0.9676, 0.3163, 0.7097], ["O", 0.3525, 0.4008, 0.4738], ["O", 0.6406, 0.6229, 0.4813], ["O", 0.8203, 0.9002, 0.5684], ["B", 0.9796, 0.5444, 0.5489], ["La", 0.4599, 0.1861, 0.8041], ["O", 0.4341, 0.7524, 0.8358], ["O", 0.4383, 0.5312, 0.9039], ["O", 0.9213, 0.0819, 0.9147], ["B", 0.7369, 0.2182, 0.541], ["O", 0.8369, 0.9373, 0.753], ["O", 0.5158, 0.1698, 0.7347], ["O", 0.2407, 0.6853, 0.7768], ["O", 0.8952, 0.9323, 0.5041], ["O", 0.0265, 0.2561, 0.554], ["O", 0.6981, 0.6782, 0.7696], ["O", 0.3816, 0.3651, 0.9793], ["B", 0.9521, 0.0812, 0.6612], ["O", 0.3334, 0.029, 0.7871], ["La", 0.235, 0.2522, 0.6299], ["B", 0.0908, 0.7234, 0.6882], ["O", 0.3498, 0.8479, 0.6861], ["O", 0.933, 0.1258, 0.6992], ["La", 0.7774, 0.6668, 0.5929], ["B", 0.7185, 0.4106, 0.6571], ["O", 0.8273, 0.2423, 0.765], ["O", 0.3277, 0.8308, 0.8874], ["O", 0.5582, 0.2386, 0.9527], ["O", 0.2804, 0.3165, 0.6963], ["O", 0.3334, 0.5726, 0.6532], ["O", 0.4549, 0.976, 0.9468], ["B", 0.2412, 0.325, 0.7347], ["La", 0.3265, 0.6693, 0.9335], ["O", 0.0687, 0.2751, 0.9453], ["O", 0.2938, 0.211, 0.5184], ["O", 0.0294, 0.7789, 0.7161], ["La", 0.6989, 0.0685, 0.7413], ["B", 0.5493, 0.4025, 0.8177], ["O", 0.2372, 0.1903, 0.9263], ["O", 0.2805, 0.8523, 0.5782], ["La", 0.0314, 0.9849, 0.736], ["B", 0.5431, 0.5033, 0.9096], ["O", 0.0196, 0.8398, 0.8035], ["La", 0.8731, 0.2683, 0.9128], ["La", 0.395, 0.5656, 0.8063], ["B", 0.2106, 0.5065, 0.8583], ["O", 0.197, 0.4912, 0.8174], ["O", 0.2001, 0.6105, 0.4906], ["O", 0.4052, 0.7423, 0.5413], ["B", 0.9263, 0.4208, 0.8358], ["O", 0.8413, 0.6509, 0.6653], ["B", 0.8944, 0.5605, 0.6811], ["La", 0.5993, 0.8308, 0.8062], ["La", 0.9509, 0.9655, 0.8548], ["O", 0.9155, 0.1344, 0.6275], ["O", 0.0024, 0.1669, 0.7851], ["O", 0.9285, 0.6704, 0.7919], ["O", 0.4422, 0.1166, 0.5471], ["O", 0.8568, 0.5411, 0.9355], ["B", 0.3977, 0.2162, 0.5385], ["O", 0.7797, 0.9725, 0.8884], ["O", 0.0644, 0.8355, 0.8909], ["O", 0.3764, 0.8265, 0.9854], ["La", 0.898, 0.3277, 0.6099], ["La", 0.8345, 0.7584, 0.727], ["B", 0.9332, 0.7684, 0.8108], ["La", 0.8066, 0.6332, 0.8775], ["O", 0.5156, 0.5063, 0.5112], ["La", 0.1268, 0.548, 0.6301], ["O", 0.851, 0.1534, 0.829], ["B", 0.0643, 0.3537, 0.5428], ["O", 0.6357, 0.8373, 0.6157], ["O", 0.2677, 0.9663, 0.96], ["O", 0.2318, 0.4211, 0.5962], ["O", 0.1139, 0.7533, 0.6499], ["O", 0.2555, 0.1542, 0.8331], ["O", 0.4467, 0.5373, 0.595], ["La", 0.4722, 0.3584, 0.71], ["La", 0.3203, 0.4814, 0.539], ["O", 0.2367, 0.6095, 0.8717], ["La", 0.3911, 0.0106, 0.718], ["O", 0.0054, 0.6507, 0.8849], ["La", 0.3429, 0.6759, 0.7126], ["La", 0.0797, 0.5699, 0.7638], ["O", 0.4346, 0.3146, 0.5502], ["O", 0.3518, 0.8334, 0.4804], ["La", 0.7494, 0.4558, 0.7735], ["B", 0.3671, 0.587, 0.6154], ["O", 0.6588, 0.5717, 0.5522], ["B", 0.6027, 0.6316, 0.7531], ["O", 0.7557, 0.0534, 0.9526], ["O", 0.9834, 0.3752, 0.8677], ["O", 0.5892, 0.5056, 0.8219], ["O", 0.6271, 0.5752, 0.9152], ["La", 0.2592, 0.0219, 0.5371], ["B", 0.4205, 0.8238, 0.5135], ["B", 0.04, 0.7378, 0.9084], ["O", 0.551, 0.089, 0.6258], ["O", 0.6881, 0.1948, 0.5038], ["O", 0.1623, 0.0625, 0.5915], ["O", 0.8244, 0.464, 0.8419], ["O", 0.969, 0.4171, 0.7976], ["B", 0.1502, 0.1995, 0.9508], ["O", 0.0911, 0.0319, 0.5074], ["O", 0.7939, 0.3484, 0.6773], ["La", 0.1405, 0.3018, 0.8144], ["O", 0.5662, 0.9477, 0.7591], ["B", 0.4196, 0.8354, 0.8625], ["B", 0.6199, 0.3247, 0.9389], ["O", 0.6631, 0.1006, 0.8161], ["O", 0.1369, 0.3855, 0.5132], ["O", 0.0073, 0.9842, 0.6597]]}, "structure_after_r2scan": {"lattice_angstrom": [[12.272, 0.0, 0.0], [0.0, 12.272, 0.0], [0.0, 0.0, 33.22]], "sites_fractional": [["Ga", 0.9921, 0.9759, 0.4677], ["Ga", 0.2838, 0.2722, 0.4613], ["Ga", 0.0834, 0.5099, 0.4784], ["Ga", 0.2522, 0.7153, 0.4566], ["Ga", 0.4732, 0.9436, 0.4581], ["Ga", 0.7435, 0.2369, 0.4519], ["Ga", 0.4882, 0.472, 0.4612], ["Ga", 0.7476, 0.7054, 0.4667], ["Sb", 0.1322, 0.3739, 0.418], ["Sb", 0.3756, 0.1109, 0.4191], ["Sb", 0.1181, 0.8562, 0.4187], ["Sb", 0.3912, 0.6149, 0.4118], ["Sb", 0.6241, 0.3723, 0.4123], ["Sb", 0.8872, 0.1142, 0.4172], ["Sb", 0.6368, 0.8562, 0.419], ["Sb", 0.8887, 0.6029, 0.4201], ["Ga", 0.0008, 0.2529, 0.3706], ["Ga", 0.242, 0.991, 0.3717], ["Ga", 0.9875, 0.7394, 0.3706], ["Ga", 0.2508, 0.4987, 0.3692], ["Ga", 0.4966, 0.2424, 0.3693], ["Ga", 0.7481, 0.997, 0.371], ["Ga", 0.5049, 0.7521, 0.3684], ["Ga", 0.7548, 0.506, 0.3697], ["Sb", 0.125, 0.125, 0.3232], ["Sb", 0.375, 0.375, 0.3232], ["Sb", 0.125, 0.625, 0.3232], ["Sb", 0.375, 0.875, 0.3232], ["Sb", 0.625, 0.125, 0.3232], ["Sb", 0.875, 0.375, 0.3232], ["Sb", 0.625, 0.625, 0.3232], ["Sb", 0.875, 0.875, 0.3232], ["Ga", 0.0, 0.0, 0.2771], ["Ga", 0.25, 0.25, 0.2771], ["Ga", 0.0, 0.5, 0.2771], ["Ga", 0.25, 0.75, 0.2771], ["Ga", 0.5, 0.0, 0.2771], ["Ga", 0.75, 0.25, 0.2771], ["Ga", 0.5, 0.5, 0.2771], ["Ga", 0.75, 0.75, 0.2771], ["Sb", 0.125, 0.375, 0.2309], ["Sb", 0.375, 0.125, 0.2309], ["Sb", 0.125, 0.875, 0.2309], ["Sb", 0.375, 0.625, 0.2309], ["Sb", 0.625, 0.375, 0.2309], ["Sb", 0.875, 0.125, 0.2309], ["Sb", 0.625, 0.875, 0.2309], ["Sb", 0.875, 0.625, 0.2309], ["Ga", 0.0, 0.25, 0.1847], ["Ga", 0.25, 0.0, 0.1847], ["Ga", 0.0, 0.75, 0.1847], ["Ga", 0.25, 0.5, 0.1847], ["Ga", 0.5, 0.25, 0.1847], ["Ga", 0.75, 0.0, 0.1847], ["Ga", 0.5, 0.75, 0.1847], ["Ga", 0.75, 0.5, 0.1847], ["Sb", 0.125, 0.125, 0.1385], ["Sb", 0.375, 0.375, 0.1385], ["Sb", 0.125, 0.625, 0.1385], ["Sb", 0.375, 0.875, 0.1385], ["Sb", 0.625, 0.125, 0.1385], ["Sb", 0.875, 0.375, 0.1385], ["Sb", 0.625, 0.625, 0.1385], ["Sb", 0.875, 0.875, 0.1385], ["Ga", 0.9964, 0.0033, 0.0932], ["Ga", 0.2516, 0.2489, 0.0938], ["Ga", 0.9932, 0.5104, 0.0913], ["Ga", 0.2508, 0.7499, 0.0906], ["Ga", 0.5006, 0.0009, 0.091], ["Ga", 0.7444, 0.254, 0.0905], ["Ga", 0.5056, 0.4992, 0.0921], ["Ga", 0.7515, 0.7462, 0.0897], ["Sb", 0.1285, 0.3816, 0.0511], ["Sb", 0.3744, 0.1304, 0.0452], ["Sb", 0.1145, 0.8757, 0.0467], ["Sb", 0.3843, 0.6246, 0.0451], ["Sb", 0.6319, 0.389, 0.0418], ["Sb", 0.8775, 0.132, 0.0458], ["Sb", 0.6325, 0.8813, 0.043], ["Sb", 0.8713, 0.6248, 0.0385], ["Ga", 0.9933, 0.2775, 0.0041], ["Ga", 0.2039, 0.0396, 0.0096], ["Ga", 0.9752, 0.7813, 0.9948], ["Ga", 0.2738, 0.4739, 0.0041], ["Ga", 0.4732, 0.2857, 0.0029], ["Ga", 0.7895, 0.9795, 0.0001], ["Ga", 0.4936, 0.7705, 0.9989], ["Ga", 0.7816, 0.475, 0.9812], ["O", 0.1778, 0.4343, 0.8823], ["O", 0.9517, 0.6314, 0.5767], ["O", 0.9024, 0.3822, 0.979], ["B", 0.6453, 0.877, 0.6491], ["O", 0.2725, 0.6654, 0.5878], ["O", 0.6959, 0.2084, 0.8776], ["La", 0.5592, 0.4038, 0.5945], ["O", 0.1187, 0.1512, 0.9882], ["La", 0.9485, 0.0573, 0.5711], ["O", 0.4138, 0.2678, 0.6391], ["O", 0.3297, 0.0978, 0.6523], ["O", 0.7816, 0.7602, 0.5175], ["O", 0.5058, 0.7396, 0.9428], ["La", 0.283, 0.0493, 0.8961], ["B", 0.5775, 0.7035, 0.914], ["B", 0.7995, 0.0384, 0.9213], ["O", 0.7038, 0.3579, 0.9483], ["O", 0.1617, 0.0162, 0.7102], ["B", 0.3055, 0.7628, 0.5696], ["O", 0.4846, 0.7058, 0.7621], ["O", 0.8354, 0.8109, 0.8384], ["B", 0.3543, 0.9352, 0.9664], ["B", 0.4226, 0.1562, 0.6405], ["O", 0.2045, 0.5423, 0.9616], ["B", 0.2178, 0.0702, 0.8179], ["La", 0.3507, 0.3433, 0.905], ["O", 0.7096, 0.2855, 0.5725], ["O", 0.458, 0.9428, 0.8641], ["B", 0.6073, 0.5693, 0.5194], ["O", 0.1462, 0.0001, 0.8372], ["O", 0.7273, 0.4568, 0.6299], ["B", 0.8415, 0.8546, 0.5247], ["O", 0.625, 0.7581, 0.8842], ["O", 0.4221, 0.1719, 0.8807], ["O", 0.9427, 0.4993, 0.659], ["B", 0.7137, 0.1596, 0.8411], ["O", 0.4912, 0.9111, 0.516], ["O", 0.7423, 0.1057, 0.5473], ["O", 0.3575, 0.5149, 0.7454], ["O", 0.8718, 0.5638, 0.7214], ["La", 0.579, 0.0332, 0.5729], ["O", 0.4215, 0.3829, 0.8337], ["O", 0.0238, 0.2839, 0.6554], ["B", 0.8652, 0.1924, 0.7916], ["O", 0.5535, 0.3459, 0.7827], ["O", 0.2674, 0.2932, 0.7657], ["La", 0.1788, 0.9425, 0.6449], ["O", 0.5783, 0.4036, 0.6681], ["O", 0.9756, 0.5796, 0.5073], ["O", 0.666, 0.8911, 0.6856], ["O", 0.876, 0.8784, 0.9763], ["O", 0.1133, 0.645, 0.6981], ["La", 0.5698, 0.0678, 0.9074], ["O", 0.972, 0.449, 0.5609], ["O", 0.542, 0.4069, 0.913], ["La", 0.1739, 0.8028, 0.8299], ["La", 0.0297, 0.5069, 0.9342], ["O", 0.1068, 0.3838, 0.7443], ["O", 0.6017, 0.5691, 0.7301], ["O", 0.0449, 0.7186, 0.9484], ["La", 0.9371, 0.3114, 0.7151], ["O", 0.361, 0.3956, 0.4724], ["O", 0.6373, 0.6141, 0.483], ["O", 0.8577, 0.8786, 0.5647], ["B", 0.9662, 0.5576, 0.5468], ["La", 0.4329, 0.1925, 0.8047], ["O", 0.4003, 0.7748, 0.8349], ["O", 0.4167, 0.5475, 0.9043], ["O", 0.8984, 0.0909, 0.9166], ["B", 0.7228, 0.215, 0.5411], ["O", 0.8014, 0.9404, 0.7524], ["O", 0.4789, 0.173, 0.7347], ["O", 0.2159, 0.7008, 0.7754], ["O", 0.8735, 0.9181, 0.4934], ["O", 0.0018, 0.2626, 0.5579], ["O", 0.6736, 0.6978, 0.7755], ["O", 0.3675, 0.3749, 0.9793], ["B", 0.9062, 0.0932, 0.6579], ["O", 0.2948, 0.0355, 0.7916], ["La", 0.1994, 0.2606, 0.6313], ["B", 0.0612, 0.7426, 0.6865], ["O", 0.3217, 0.8582, 0.686], ["O", 0.8818, 0.1237, 0.6974], ["La", 0.7784, 0.6969, 0.5899], ["B", 0.6886, 0.4159, 0.6663], ["O", 0.7933, 0.2413, 0.7665], ["O", 0.301, 0.8477, 0.889], ["O", 0.5409, 0.2483, 0.9517], ["O", 0.2443, 0.3346, 0.6958], ["O", 0.3083, 0.5882, 0.6511], ["O", 0.4359, 0.9922, 0.9495], ["B", 0.2084, 0.338, 0.7346], ["La", 0.3006, 0.6855, 0.9333], ["O", 0.0499, 0.2841, 0.9471], ["O", 0.2832, 0.2196, 0.5153], ["O", 0.9954, 0.7963, 0.7134], ["La", 0.6705, 0.075, 0.7401], ["B", 0.5159, 0.414, 0.8131], ["O", 0.2222, 0.2064, 0.9293], ["O", 0.2569, 0.859, 0.5757], ["La", 0.9944, 0.9919, 0.7338], ["B", 0.5211, 0.5182, 0.9106], ["O", 0.9957, 0.858, 0.8019], ["La", 0.8538, 0.2776, 0.9132], ["La", 0.3686, 0.5828, 0.8067], ["B", 0.1821, 0.5245, 0.8578], ["O", 0.1649, 0.5078, 0.8173], ["O", 0.2021, 0.604, 0.4899], ["O", 0.3955, 0.7538, 0.5439], ["B", 0.8953, 0.4264, 0.8317], ["O", 0.8272, 0.6612, 0.6613], ["B", 0.8774, 0.5718, 0.6793], ["La", 0.5758, 0.8463, 0.8094], ["La", 0.9308, 0.973, 0.8571], ["O", 0.8559, 0.1443, 0.6259], ["O", 0.9735, 0.1753, 0.7826], ["O", 0.9096, 0.6848, 0.7913], ["O", 0.4203, 0.1175, 0.5472], ["O", 0.8345, 0.5462, 0.9351], ["B", 0.3805, 0.2195, 0.5387], ["O", 0.7559, 0.9818, 0.89], ["O", 0.0441, 0.8375, 0.8896], ["O", 0.3606, 0.8377, 0.9864], ["La", 0.8747, 0.3381, 0.613], ["La", 0.8014, 0.7599, 0.7261], ["B", 0.9125, 0.7828, 0.8101], ["La", 0.7856, 0.6371, 0.8747], ["O", 0.5158, 0.501, 0.5157], ["La", 0.1025, 0.5743, 0.6277], ["O", 0.8277, 0.1537, 0.8295], ["B", 0.0324, 0.3605, 0.5434], ["O", 0.633, 0.8585, 0.6119], ["O", 0.2481, 0.9753, 0.9614], ["O", 0.1945, 0.4298, 0.5965], ["O", 0.0809, 0.7724, 0.6478], ["O", 0.2272, 0.1727, 0.8355], ["O", 0.4175, 0.5361, 0.5937], ["La", 0.4362, 0.3576, 0.7117], ["La", 0.3005, 0.467, 0.5384], ["O", 0.2127, 0.627, 0.8707], ["La", 0.3578, 0.0157, 0.7216], ["O", 0.9809, 0.6533, 0.886], ["La", 0.3224, 0.6856, 0.7117], ["La", 0.0531, 0.5826, 0.7613], ["O", 0.4199, 0.3133, 0.5534], ["O", 0.3532, 0.8328, 0.4795], ["La", 0.7178, 0.4606, 0.7672], ["B", 0.3412, 0.5941, 0.6128], ["O", 0.6568, 0.5785, 0.5559], ["B", 0.5827, 0.6544, 0.755], ["O", 0.7349, 0.057, 0.9551], ["O", 0.9522, 0.3794, 0.8636], ["O", 0.5606, 0.5144, 0.8176], ["O", 0.6055, 0.5897, 0.9161], ["La", 0.2358, 0.0282, 0.5358], ["B", 0.415, 0.8293, 0.5147], ["B", 0.0207, 0.7409, 0.9076], ["O", 0.5176, 0.1008, 0.6302], ["O", 0.7034, 0.2545, 0.5027], ["O", 0.1467, 0.075, 0.5908], ["O", 0.7954, 0.474, 0.8373], ["O", 0.9382, 0.422, 0.7935], ["B", 0.1343, 0.212, 0.9534], ["O", 0.0648, 0.0317, 0.5106], ["O", 0.7588, 0.375, 0.695], ["La", 0.1114, 0.3174, 0.8143], ["O", 0.5341, 0.9621, 0.7613], ["B", 0.3916, 0.8534, 0.8638], ["B", 0.6002, 0.3364, 0.9381], ["O", 0.6351, 0.1121, 0.8186], ["O", 0.1097, 0.3903, 0.5156], ["O", 0.9776, 0.0089, 0.6509]]}, "definitions": "The barrier for holes is the channel's valence edge less the insulator's, and that for electrons is the insulator's conduction edge less the channel's. By our own rule, the glass's valence edge passes over one filled level for every 20 anions, which in oxides usually puts it 0.2 to 0.7 eV under the highest, and with nitrogen can put it further. Its conduction edge passes over up to as many empty levels that are spread over fewer than ten atoms.", "run_times": ["r²SCAN and HSE06 on the channel's crystal in our DFT code (8 atoms): 64 s on 16 vCPUs (AMD EPYC).", "melt, quench and vibrations of the glass with PET-MAD, 6 runs (105 atoms): 2,543 to 3,599 s each on 4 vCPUs (AMD EPYC).", "r²SCAN relaxation of the glass in our DFT code, 6 runs (105 atoms): 509 to 1,582 s each on 16 vCPUs (AMD EPYC, Intel Xeon).", "levels of the glass in our DFT code, once with HSE06 and twice with dielectric-dependent PBE0, 6 runs (105 atoms): 310 to 677 s each on 16 vCPUs (AMD EPYC, Intel Xeon).", "melt and quench of the insulator on the channel with PET-MAD, 10 runs (260 atoms): 975 to 1,771 s each on 16 vCPUs (AMD EPYC).", "r²SCAN relaxation of the stack in our DFT code, 10 runs (260 atoms): 369 to 1,044 s each on 16 vCPUs (AMD EPYC, Intel Xeon)."]}